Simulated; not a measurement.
{"formula": "LaSbO4", "space_group": "P2_1/c", "property": "band gap under pressure", "method": {"name": "r²SCAN, from cells of slightly less and more volume with the shape and atoms relaxed, at 0 K", "program": "our DFT code", "known_error": "In our tests of r²SCAN on nine mostly stiff crystals without moments, the gap's dE/d ln V was on average 1.0 eV from the measured one and its dE/dP 7 meV per GPa, though a soft crystal's error per GPa can be many times that."}, "notes": ["The slopes leave out spin–orbit coupling, which can change them.", "The remaining notes are on the crystal's structure and ground state.", "The gap in r²SCAN is typically 20 to 30% too narrow, by our tests."], "caution": "The crystal's structure or ground state is in some doubt; see the notes after the results.", "values": {"gap_slope_with_pressure_meV_per_GPa": 39.4, "gap_slope_with_log_volume_eV": -2.72, "least_direct_gap_slope_with_log_volume_eV": -2.72, "hydrostatic_bulk_modulus_GPa": 69.0}, "structure": {"cell": {"a": 5.421, "b": 5.095, "c": 13.672, "beta": 109.52}, "sites": [["La", "4e", 0.1553, 0.1994, 0.1638], ["Sb", "4e", 0.4189, 0.2485, 0.4306], ["O", "4e", 0.0877, 0.1244, 0.333], ["O", "4e", 0.2563, 0.5638, 0.4722], ["O", "4e", 0.3632, 0.0714, 0.5552], ["O", "4e", 0.4948, 0.1045, 0.8136]], "relaxed_in": "r²SCAN", "starting_structure": "a calculated one from the Materials Project"}, "ground_state": {"method": "r²SCAN", "program": "our DFT code", "energy_above_hull_meV_per_atom": 0, "band_gap_eV": 3.89, "band_gap_with_spin_orbit_eV": 3.88, "magnetic_order": "none"}, "notes_on_the_results": {"notes": ["With 2% less and more volume (steps of 0.02 in ln V), and the shape and atoms relaxed, the pressure changes by +1.52 and −1.24 GPa, which is a bulk modulus of 69.0 GPa. Each 1% of volume changes a by 0.34%, b by 0.37% and c by 0.58%, and the angles too.", "The r²SCAN gap changes by +54 meV when squeezed and by −55 meV when stretched, so dE/d ln V is −2.72 eV and dE/dP is 39.4 meV per GPa.", "The gap stays direct, so the least direct gap has nearly the same slope.", "The remaining notes are on the crystal's structure and ground state.", "Only estimates put some other structures of this formula higher, so one may still be lower. They rest partly on a stored DFT result in ABINIT's r²SCAN, shifted by a fit to the scale of our DFT code's r²SCAN, and partly on a structure that a learned potential relaxed, and DFT didn't."]}, "run_times": {"this_property": ["Our DFT code, r²SCAN relaxation in a fixed cell, 9 runs (24 atoms, 100 k-points): from 19 s (4 steps) to 37 s (5 steps) on 16 vCPUs (AMD EPYC), summing to 4.1 min.", "Our DFT code, r²SCAN single point with band energies, 3 runs (24 atoms, 32 k-points, bands at 39 k-points): 9 to 13 s each on 16 vCPUs (AMD EPYC), summing to 32 s.", "Together these used 74 vCPU-minutes."]}}